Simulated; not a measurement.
{"formula": "Fe12GaSi3", "space_group": "R-3m", "property": "orbital make-up of the electronic states", "method": {"name": "r²SCAN, with Löwdin's projections of the states", "program": "our DFT code", "known_error": "In our tests on 61 crystals, our DFT code and VASP agreed within 0.05 eV on a centre and 1 point on a share nine times in ten, but another choice of orbitals often changes a share by 10 to 60% of itself, and typically moves a centre by 0.1 eV, or by 0.3 for an early metal's d and 0.7 for a metal's p."}, "notes": ["Our DFT code projects the states on free atoms' orbitals, made orthogonal by Löwdin's method, and our own script averages over energy, so counts and shares are approximate.", "A shell's centre is the mean energy of the middle 80% of its filled states, over all its element's atoms, and its marks are the means around their 10% and 90% points. Its count includes its share of the bonds, so a formally empty shell has one too.", "Energies are from the Fermi level, and states are counted down to −12 eV, or −17 for Ga 4s, Ga 4p and Si 3p. A shell may have gaps between its marks, so its centre is a mean and needn't be a level. Weight in a distant band can pull a mark far out, and the centre too.", "Densities of states are of both spins, and are converged to about 5%, except beside narrow peaks and in dips. Those at the Fermi level are averaged over about 0.1 eV, so beside a steep edge they take in its tail.", "The rest of the states lies in shells that aren't named, such as most elements' outer s, or in no orbital, as between the atoms. Most metals' empty p shells aren't projected on, so their neighbours' counts and shares take in part of that weight.", "The remaining notes are on the crystal's structure and ground state.", "r²SCAN puts the magnetic metals Cr, Fe and Co too low in energy beside many of their compounds, so one that has been made can seem unstable, most of all where that element is among its competing phases.", "r²SCAN can give a metal moments that are too large, or that the real one lacks, and can choose the wrong order."], "values": {"filled_shells": {"Fe 3d": {"electrons_per_atom": 6.9, "centre_eV": -2.51, "lower_mark_eV": -4.8, "upper_mark_eV": -0.8}, "Ga 4s": {"electrons_per_atom": 1.3, "centre_eV": -7.95, "lower_mark_eV": -9.6, "upper_mark_eV": -3.8}, "Ga 4p": {"electrons_per_atom": 2.8, "centre_eV": -4.01, "lower_mark_eV": -6.7, "upper_mark_eV": -1.4}, "Si 3p": {"electrons_per_atom": 3.2, "centre_eV": -4.69, "lower_mark_eV": -6.7, "upper_mark_eV": -1.8}}, "states_at_the_fermi_level_per_eV_per_atom": 0.71, "mean_states_per_eV_per_atom_in_ranges_from_the_fermi_level": {"−1.5 to 0 eV": 1.01, "−0.3 to 0 eV": 0.9, "0 to 0.3 eV": 0.66, "0 to 1.5 eV": 0.46}, "shares_at_the_fermi_level_percent": {"Fe 3d": 83, "Si 3p": 6, "Ga 4p": 2, "the rest": 9}, "states_at_the_fermi_level_per_eV_per_atom_of_its_element": {"Fe 3d": 0.79, "Ga 4s": 0.035, "Ga 4p": 0.23, "Si 3p": 0.22}}, "structure": {"cell": {"a": 4.005, "c": 39.329}, "sites": [["Fe", "6c", 0, 0, 0.0636], ["Fe", "6c", 0, 0, 0.1256], ["Fe", "6c", 0, 0, 0.1871], ["Fe", "6c", 0, 0, 0.3108], ["Fe", "6c", 0, 0, 0.3757], ["Fe", "6c", 0, 0, 0.438], ["Ga", "3a", 0, 0, 0], ["Si", "3b", 0, 0, 0.5], ["Si", "6c", 0, 0, 0.2487]], "relaxed_in": "r²SCAN", "starting_structure": "a calculated one, made by putting other elements into a structure from the Materials Project or the Crystallography Open Database and relaxing it with the learned potential PET-OMat"}, "ground_state": {"method": "r²SCAN", "program": "our DFT code", "energy_above_hull_meV_per_atom": 33, "magnetic_order": "ferromagnetic"}, "notes_on_the_results": {"notes": ["Within 1.5 eV of the Fermi level the density of states, per eV and atom and averaged over about 0.1 eV, is highest (2.19) at −1.45 eV. It stays above half of that from −1.78 to −1.12 eV, which reaches beyond those 1.5 eV. Within 1.5 eV of the Fermi level it is lowest (0.18) at +1.20 eV."]}, "run_times": {"this_property": ["Our DFT code, r²SCAN single point with density of states (16 atoms, 10×10×10 k-mesh, 19×19×19 k-mesh for the density of states, spin-polarised): 3.5 min on 16 vCPUs (AMD EPYC)."]}}